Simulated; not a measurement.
{"material": "amorphous Hf₆₀W₄₀ oxide", "nominal_atomic_percent": {"Hf": 17.65, "O": 70.59, "W": 11.76}, "how_its_cells_were_made": "The learned potential PET-MAD-S 1.6 cooled 6 melts of about 102 atoms (starting temperature 4400 to 4500 K) at 96 to 99 K/ps, with its pressure corrected to DFT's, to 45% of their starting temperature, and then to 300 K in a few ps. VASP, in r²SCAN+rVV10 without spin, then relaxed each glass's atoms and volume at 0 K. Springs kept the hot anions from pairing. So fast a quench leaves more disorder than a real glass has, and the composition may really crystallise or unmix.", "cells": 6, "density": {"method": "The volume that VASP's r²SCAN+rVV10 gave after the learned potential's quench.", "known_error": "It was 4% from the measured density (root mean square) in 45 oxide glasses and dense films.", "caution": "Some of these results are doubtful; see the notes after them.", "g_per_cm3": 7.27, "notes_on_the_results": {"caution": ["In cell 6, 8.2% of the volume lies over 2.2 Å from any atom, where another cell of this glass has 2%. Such holes can put the density, the conductivity and the dielectric constants far under a dense film's."]}}, "thermal_conductivity": {"method": "Calculated by the harmonic theory of Allen and Feldman, in r²SCAN+rVV10 without spin, by our plane-wave PAW DFT code. That relaxed each cell's atoms again at its volume, to 0.003 eV/Å, and found its force constants by perturbation theory, at 500 eV and Γ. They were interpolated to 4×4×4 wavevectors, with the long-ranged forces of the Born charges. A mode's diffusivity sums its couplings to the others by the heat flux, and we gave that sum's delta function a Gaussian's standard deviation of 1 to 1.1 meV, which is four spacings of the lower half of the modes. The modes have Bose–Einstein statistics, and the structure is frozen at every temperature. Anharmonicity, the long free paths of sound waves, any electrons' heat and a film's interfaces are left out.", "known_error": "It usually reads low, and it failed its check on films. For about 55 bulk oxide glasses at room temperature, it gave a median 0.8 of the measured value, and 0.65 to 1.1 for eight in ten. About a quarter of those were measured as diffusivities, which we multiplied by our own heat capacities. For 19 oxide and nitride films the median was 0.8 too, but that range was 0.5 to 1.6, and it predicted the changes between one laboratory's films no better than assuming none. In–Zn and In–Ga–Zn oxides read 0.45 to 0.75, and no oxide of Hf or Zr could be checked. Other temperatures are nearly unchecked, and the cold values can be much lower still, as Si₃N₄'s was at 100 K.", "numerical_tests": "In tests on three to fourteen oxide cells each, other k-points, a higher cutoff or HSE06 moved the value at 300 K by under 2%. Twice the atoms moved Al₂O₃'s by 2%, and SiO₂'s by −1 ± 8%. VASP's force constants, with our own sum, agreed within 3% in two cells.", "cautions": ["Some of these results are doubtful; see the notes after them."], "at_300_k_w_per_m_k": 0.558, "its_standard_error_over_the_cells": 0.02, "by_cell_at_300_k_w_per_m_k": {"1": 0.618, "2": 0.553, "3": 0.583, "4": 0.605, "5": 0.533, "6": 0.456}, "thermal_diffusivity_at_300_k_mm2_per_s": 0.268, "by_temperature_w_per_m_k": {"100 K": 0.299, "150 K": 0.395, "200 K": 0.465, "250 K": 0.518, "300 K": 0.558, "400 K": 0.611, "500 K": 0.643, "600 K": 0.663}, "notes_on_the_results": {"cautions": ["In cell 6, some interpolated modes away from Γ are imaginary, and are left out."]}}, "minimum_thermal_conductivity": {"method": "Cahill and Pohl's formula, for comparison, with the speeds of sound from Voigt's averages of VASP's r²SCAN+rVV10 elastic constants. For those a learned potential proposed how the ions follow a strain.", "known_error": "For about 75 oxides and nitrides, the value at 300 K was a median 1.0 times the measured one, and 0.7 to 1.6 for eight in ten. Such cells' Young's moduli average about a fifth under the measured ones, so the speeds are probably a tenth low.", "longitudinal_and_transverse_speeds_km_per_s": [3.68, 2.05], "at_300_k_w_per_m_k": 0.69, "at_high_temperature_w_per_m_k": 0.73}, "thermodynamics": {"method": "Our harmonic sums over the same r²SCAN+rVV10 modes of our DFT code, at constant volume.", "known_error": "They weren't checked against measurements. They leave out anharmonicity, expansion, the glass transition and the configurational entropy.", "heat_capacity_j_per_g_k": {"100 K": 0.129, "150 K": 0.185, "200 K": 0.228, "250 K": 0.261, "300 K": 0.286, "400 K": 0.32, "500 K": 0.34, "600 K": 0.352}, "vibrational_entropy_at_300_k_j_per_k_and_mole_of_atoms": 21.0, "zero_point_energy_mev_per_atom": 71.4}, "vibrations": {"method": "Our sums over the same harmonic r²SCAN+rVV10 modes and Allen–Feldman diffusivities of our DFT code, with the cells pooled. A participation ratio is 1 where all atoms share a mode's energy equally.", "known_error": "They weren't checked against measurements. In four cells of various glasses, VASP's wavenumbers agreed within about 5 cm⁻¹ (root mean square). So small a cell describes the lowest band poorly, and overstates a localised mode's participation ratio.", "columns": ["per cent of the modes", "their mean diffusivity in mm²/s", "per cent of the conductivity at 300 K", "their mean participation ratio at Γ", "per cent of the infrared intensity at Γ, by the Born charges of every cell"], "by_wavenumber_per_cm": {"0 to 100": [12.3, 0.444, 27.5, 0.25, 1.0], "100 to 200": [18.4, 0.268, 23.9, 0.32, 4.5], "200 to 300": [15.0, 0.224, 15.1, 0.34, 9.3], "300 to 400": [13.8, 0.231, 12.9, 0.32, 16.8], "400 to 500": [11.9, 0.192, 8.0, 0.23, 13.6], "500 to 600": [6.9, 0.187, 3.8, 0.15, 12.7], "600 to 700": [5.8, 0.239, 3.3, 0.15, 12.4], "700 to 800": [5.6, 0.271, 2.9, 0.18, 15.2], "800 to 900": [5.0, 0.282, 2.1, 0.18, 10.4], "900 to 1000": [4.0, 0.13, 0.6, 0.1, 3.5], "1000 to 1100": [1.1, 0.015, 0.0, 0.04, 0.6]}}, "dielectric_response": {"method": "Perturbation theory in r²SCAN+rVV10 by our DFT code, on a shifted 2×2×2 mesh, with the ions' part from the harmonic modes at Γ. One soft mode can dominate that part in a cell, so these are medians over every cell.", "known_error": "These weren't themselves checked against measurements. In 356 oxide cells both constants were a median 2% above those of a method in VASP, whose static constant erred by about 25% against measured oxides. That one was 1.6 to 1.8 times too high for five of nine films with much La or Zr, and only 0.4 to 0.6 of the four highest measured constants, those of Nb₂O₅, SrTa₂O₆, LaLuO₃ and a bismuth borate.", "electronic_dielectric_constant": 3.82, "static_dielectric_constant": 15.7, "mean_born_charges_e": {"Hf": 5.19, "O": -2.19, "W": 5.34}}, "run_times": ["r²SCAN+rVV10 relaxation, perturbation theory with a field and Allen–Feldman sums in our DFT code, 6 runs (102 atoms): 823 to 2,040 s each on 16 vCPUs (AMD EPYC)."]}